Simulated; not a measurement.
{"formula": "Rb2MgF4", "space_group": "I4/mmm", "property": "Seebeck coefficient against doping and temperature", "of": {"carriers": "electrons"}, "method": {"name": "Boltzmann equation at a constant relaxation time, on r²SCAN's bands with spin–orbit coupling", "program": "The DFT code and BoltzTraP2 26.3.1", "known_error": "In our only tests with gaps over 1 eV in r²SCAN, on three oxides and TiCoSb, whose gaps reach 2.2 eV, it fell short of all 14 measured coefficients, typically by a third."}, "notes": ["BoltzTraP2 interpolated the bands from 114 k-points that symmetry leaves distinct, and misses further points near the edges by about 2 meV.", "Each mass is that of one parabolic band with as many electrons and the same conductivity or Seebeck coefficient.", "The values without an axis are for grains of all orientations side by side.", "While one sign of carrier conducts, the coefficient depends on how the relaxation time changes with energy, and not on its length. The second set of values has scattering in proportion to the density of states, which in doped crystals missed measurements by more, nearly always falling short, and sometimes had the wrong sign.", "The highest power factor is sought among the dopings of 10¹⁷ to 10²¹ per cm³ that give the coefficient the carriers' own sign, and leave the Fermi level within 0.5 eV of the gap.", "Doping only moves the Fermi level in the static crystal's bands, which is crude at 10²¹ per cm³. Phonon drag and polarons are left out, and whether the crystal can be so doped or so heated isn't calculated.", "The remaining notes are on the crystal's structure and ground state.", "The gap of a halide in r²SCAN is typically 25 to 35% too narrow, by our tests."], "caution": "Some of these results are doubtful; see the notes after them.", "structure": {"cell": {"a": 4.052, "c": 13.791}, "sites": [["Rb", "4e", 0, 0, 0.3513], ["Mg", "2a", 0, 0, 0], ["F", "4c", 0, 0.5, 0], ["F", "4e", 0, 0, 0.1446]], "relaxed_in": "r²SCAN", "starting_structure": "a calculated one from the Materials Project"}, "values": {"net_doping_per_cm3": [1e+18, 1e+19, 1e+20, 1e+21], "seebeck_coefficient_microvolt_per_K": {"300 K": [-408, -217, -70, null], "600 K": [-498, -302, -127, null], "900 K": [-551, -354, -170, null]}, "seebeck_coefficient_with_scattering_by_density_of_states_microvolt_per_K": {"300 K": [-358, -174, -46, null], "600 K": [-449, -255, -90, null], "900 K": [-501, -305, -126, null]}, "seebeck_coefficient_by_axis_microvolt_per_K": {"a": {"300 K": [-408, -217, -71, null], "600 K": [-498, -303, -128, null], "900 K": [-552, -355, -171, null]}, "c": {"300 K": [-407, -216, -70, null], "600 K": [-497, -301, -126, null], "900 K": [-549, -352, -167, null]}}, "conductivity_over_relaxation_time_1e18_per_ohm_m_s": {"300 K": [0.054, 0.54, 5.2, null], "600 K": [0.053, 0.52, 5.1, null], "900 K": [0.051, 0.51, 5.0, null]}, "conductivity_over_relaxation_time_by_axis_1e18_per_ohm_m_s": {"a": {"300 K": [0.055, 0.55, 5.3, null], "600 K": [0.054, 0.54, 5.2, null], "900 K": [0.053, 0.52, 5.1, null]}, "c": {"300 K": [0.052, 0.51, 4.9, null], "600 K": [0.05, 0.5, 4.8, null], "900 K": [0.048, 0.48, 4.7, null]}}, "fermi_level_above_the_conduction_band_bottom_eV": {"300 K": [-0.06, 0.01, 0.15, null], "600 K": [-0.17, -0.04, 0.13, null], "900 K": [-0.3, -0.12, 0.1, null]}, "conductivity_mass_in_electron_masses": {"300 K": [0.52, 0.52, 0.54, null], "600 K": [0.54, 0.54, 0.55, null], "900 K": [0.55, 0.55, 0.57, null]}, "seebeck_mass_in_electron_masses": {"300 K": [0.51, 0.51, 0.52, null], "600 K": [0.52, 0.52, 0.52, null], "900 K": [0.52, 0.52, 0.53, null]}, "highest_power_factor_over_relaxation_time_1e10_W_per_m_K2_s": {"300 K": 3.0, "600 K": 8.2, "900 K": 15}, "doping_at_that_power_factor_per_cm3": {"300 K": 3e+19, "600 K": 9e+19, "900 K": 2e+20}, "seebeck_coefficient_at_that_power_factor_microvolt_per_K": {"300 K": -131, "600 K": -134, "900 K": -138}, "gap_of_these_bands_eV": 7.3}, "ground_state": {"method": "r²SCAN", "program": "dft", "energy_above_hull_meV_per_atom": 0, "magnetic_order": "none"}, "notes_on_the_results": {"notes": ["The bands have a gap of 7.30 eV, against a gap of 7.31 eV without spin–orbit coupling.", "Within 0.3 eV of their bottom, the conduction bands have minima at Γ (one valley).", "A null Seebeck coefficient at one doping is where the Fermi level would lie over 0.5 eV beyond the gap, which wasn't calculated."]}, "run_times": {"this_property": ["r²SCAN+SOC single point with band energies, 2 runs (7 atoms, 72 k-points): 8 s (bands at 87 k-points) and 11 s (bands at 48 k-points) on 16 vCPUs (Intel Xeon).", "r²SCAN+SOC single point with band energies (7 atoms, 72 k-points, bands at 19 k-points): 16 s on 4 vCPUs (Intel Xeon).", "BoltzTraP2, band interpolation and Boltzmann transport (7 atoms, 11 bands, 114 irreducible k-points): 7 s on 4 vCPUs (AMD EPYC).", "BoltzTraP2, band interpolation and search for valleys (7 atoms, 11 bands, 114 irreducible k-points): 4 s on 4 vCPUs (AMD EPYC).", "Together these used 6.9 vCPU-minutes."]}}